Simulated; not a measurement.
{"formula": "LaSbO4", "space_group": "P2_1/c", "property": "orbital make-up of the electronic states", "method": {"name": "r²SCAN, with Löwdin's projections of the states", "program": "our DFT code", "known_error": "In our tests on 61 crystals, our DFT code and VASP agreed within 0.05 eV on a centre and 1 point on a share nine times in ten, but another choice of orbitals often changes a share by 10 to 60% of itself, and typically moves a centre by 0.1 eV, or by 0.3 for an early metal's d and 0.7 for a metal's p."}, "notes": ["Our DFT code projects the states on free atoms' orbitals, made orthogonal by Löwdin's method, and our own script averages over energy, so counts and shares are approximate.", "A shell's centre is the mean energy of the middle 80% of its filled states, over all its element's atoms, and its marks are the means around their 10% and 90% points. Its count includes its share of the bonds, so a formally empty shell has one too.", "What a shell has below the lowest energy that is counted, as in the 2s bands of N, O and F, is left out, so its count can be short.", "Energies are from the valence-band top, and states are counted down to −12 eV, or −17 for Sb 5s. A shell may have gaps between its marks, so its centre is a mean and needn't be a level. Weight in a distant band can pull a mark far out, and the centre too.", "The shares of the highest filled and the lowest empty state are means over any states that are degenerate with them. Those within 0.3 eV can differ, since a flatter band nearby can outweigh that state.", "The d shell of La is wide enough to take in part of the neighbours' states, so its weight in the filled states can be too high.", "The f shell of La is empty in the free atom, so its count is mixed in from other states, and its weight in the filled states depends much on the projection.", "r²SCAN puts the empty f levels of La too low, so their share of the lowest empty states can be too high.", "These states are calculated without spin–orbit coupling, which would split Sb 5p.", "The remaining notes are on the crystal's structure and ground state.", "The gap in r²SCAN is typically 20 to 30% too narrow, by our tests."], "caution": "Some of these results are doubtful; see the notes after them.", "structure": {"cell": {"a": 5.421, "b": 5.095, "c": 13.672, "beta": 109.52}, "sites": [["La", "4e", 0.1553, 0.1994, 0.1638], ["Sb", "4e", 0.4189, 0.2485, 0.4306], ["O", "4e", 0.0877, 0.1244, 0.333], ["O", "4e", 0.2563, 0.5638, 0.4722], ["O", "4e", 0.3632, 0.0714, 0.5552], ["O", "4e", 0.4948, 0.1045, 0.8136]], "relaxed_in": "r²SCAN", "starting_structure": "a calculated one from the Materials Project"}, "values": {"filled_shells": {"La 5d": {"electrons_per_atom": 1.0, "centre_eV": -2.13, "lower_mark_eV": -4.6, "upper_mark_eV": -0.7}, "La 4f": {"electrons_per_atom": 0.2, "centre_eV": -1.17, "lower_mark_eV": -3.8, "upper_mark_eV": -0.3}, "Sb 5s": {"electrons_per_atom": 0.7, "centre_eV": -7.44, "lower_mark_eV": -9.1, "upper_mark_eV": -6.2}, "Sb 5p": {"electrons_per_atom": 1.1, "centre_eV": -4.15, "lower_mark_eV": -5.1, "upper_mark_eV": -2.5}, "O 2p": {"electrons_per_atom": 4.9, "centre_eV": -1.83, "lower_mark_eV": -4.9, "upper_mark_eV": -0.4}}, "shares_within_0.3_eV_of_the_valence_band_top_percent": {"O 2p": 93, "La 4f": 2, "La 5d": 1, "the rest": 3}, "shares_within_0.3_eV_of_the_conduction_band_bottom_percent": {"Sb 5s": 25, "O 2p": 23, "La 4f": 5, "La 5d": 3, "the rest": 44}, "shares_of_the_highest_filled_state_percent": {"O 2p": 91, "La 4f": 3, "La 5d": 1, "the rest": 5}, "shares_of_the_lowest_empty_state_percent": {"Sb 5s": 23, "O 2p": 21, "La 4f": 3, "La 5d": 2, "the rest": 51}}, "ground_state": {"method": "r²SCAN", "program": "our DFT code", "energy_above_hull_meV_per_atom": 0, "magnetic_order": "none"}, "notes_on_the_results": {"notes": ["The rest of the states lies in shells that aren't named, such as most elements' outer s, or in no orbital, as between the atoms. At the conduction-band bottom it is so large that the named shells are a poor description. Most metals' empty p shells aren't projected on, so their neighbours' counts and shares take in part of that weight.", "The remaining notes are on the crystal's structure and ground state.", "Only estimates put some other structures of this formula higher, so one may still be lower. They rest partly on a stored DFT result in ABINIT's r²SCAN, shifted by a fit to the scale of our DFT code's r²SCAN, and partly on a structure that a learned potential relaxed, and DFT didn't."]}, "run_times": {"this_property": ["Our DFT code, r²SCAN single point with density of states (24 atoms, 75 k-points, 550-point k-mesh for the density of states): 50 s on 16 vCPUs (AMD EPYC)."]}}